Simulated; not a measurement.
{"formula": "NaLi6BiO6", "space_group": "R-3m", "property": "refractive index and optical absorption", "method": {"name": "r²SCAN by independent particles, moved to HSE06's gap, without excitons, local fields, phonons or spin–orbit coupling", "program": "dft", "known_error": "In our tests on 54 crystals with direct gaps over 1.2 eV, it missed the refractive index measured below the gap by 3% on average, while Abbe numbers were about a quarter too high, and absorption near the edge was often only half the measured."}, "notes": ["If p, d or f levels of Bi form a band edge, spin–orbit coupling mixes them, which can brighten a weak or forbidden transition, though not one that parity forbids.", "The onsets share the error of HSE06's gap. In our tests on 150 semiconductors to which it gave 1 to 4 eV, HSE06 missed the measured gap by 0.3 eV on average, and was up to about 1 eV too narrow in ionic ones.", "The remaining notes are on the crystal's structure and ground state.", "The gap in r²SCAN is typically 20 to 30% too narrow, by our tests."], "structure": {"cell": {"a": 8.342, "c": 7.241}, "sites": [["Na", "3a", 0, 0, 0], ["Li", "18g", 0.3456, 0, 0.5], ["Bi", "3b", 0, 0, 0.5], ["O", "18h", 0.1238, 0.8762, 0.6569]], "relaxed_in": "r²SCAN", "starting_structure": "a calculated one, made by putting other elements into a structure from the Materials Project or the Crystallography Open Database and relaxing it with the learned potential PET-OMat"}, "values": {"refractive_index_at_long_wavelengths": 1.83, "electronic_permittivity": 3.33, "refractive_index_at_589_nm": 1.88, "refractive_index_at_589_nm_by_polarisation": {"across c": 1.89, "along c": 1.87}, "birefringence_at_long_wavelengths": 0.024, "birefringence_at_589_nm": 0.018, "abbe_number": 19, "onset_of_direct_absorption_at_1_per_μm_eV": 3.64, "onset_above_band_gap_eV": 0.59, "onset_of_direct_absorption_at_10_per_μm_eV": 3.89, "direct_absorption_at_589_nm_per_μm": 0, "efficiency_of_an_ideal_solar_cell_0.5_μm_thick_by_direct_absorption_percent": 0.6}, "ground_state": {"method": "r²SCAN", "program": "dft", "energy_above_hull_meV_per_atom": 0, "magnetic_order": "none"}, "notes_on_the_results": {"notes": ["Every transition is moved up by 1.02 eV, which makes the least direct gap 3.20 eV, as in HSE06. The band gap in HSE06 is 3.05 eV, and without phonons nothing is absorbed between the two.", "The transition across r²SCAN's least direct gap, at Γ, is forbidden or nearly so: its Kane energy 2|p|²/m is under 0.01 eV. The first transition at that point whose mean Kane energy is 1 eV or more lies 0.46 eV higher.", "Direct absorption that is under 1 per μm, but can still matter in a thick piece, begins at the least direct gap of 3.20 eV.", "The polarisations' onsets lie close together: their spread, from where one reaches 1 per μm to where all do, is 0.06 eV.", "Up to 10 eV, the mean ε₂, smoothed by 0.1 eV, has peaks of 2.4 at 4.9 eV, 4.0 at 7.8 eV, 3.8 at 9.0 eV and 3.1 at 9.7 eV.", "Sunlight (AM1.5G) offers 1.6 mA/cm² above the band gap of 3.05 eV, of which a film 500 nm thick on a mirror, with no reflection at its front, absorbs 0.3 by direct transitions. With only the radiative loss of a perfect absorber with that gap, a film's efficiency would be 0.6%."]}, "run_times": {"this_property": ["HSE06 single point with band energies (14 atoms, 80 k-points, bands at 2 k-points): 10 s on 16 vCPUs (AMD EPYC).", "r²SCAN single point with independent-particle optics (14 atoms, 128 k-points, 75 bands, k·p interpolation between the k-points): 45 s on 4 vCPUs (Intel Xeon).", "r²SCAN single point with independent-particle optics (14 atoms, 128 k-points, 1 k-point for the optics, 20 empty bands): 13 s on 4 vCPUs (Intel Xeon).", "Together these used 6.5 vCPU-minutes."]}}